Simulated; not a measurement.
{"formula": "Sr3Ga2SnSi", "space_group": "Imm2", "property": "Bader charges", "method": {"name": "r²SCAN, with Bader's analysis of the density", "program": "our DFT code", "known_error": "In our tests on over 100 crystals, our DFT code's and VASP's mean charges of an element differed by 0.01 e in the median, and by about 0.3 e at most, in perchlorates, where our DFT code's match a calculation with all the electrons."}, "notes": ["Sites are numbered by element in the order of the structure's list, and are given only where an element's atoms differ by 0.05 e or more.", "A Bader charge is not an oxidation state: in a salt it's usually smaller, and in an alloy it also counts how the atoms share the space.", "Our own script averages the atoms' charges, and gives any maximum of the density on a bond between two like atoms of a non-metal or metalloid to those atoms.", "Electrons between the atoms, as in an electride, count as an atom's unless the density has a maximum there.", "The values leave out spin–orbit coupling."], "structure": {"cell": {"a": 4.312, "b": 4.869, "c": 19.314}, "sites": [["Sr", "2a", 0, 0, 0], ["Sr", "2a", 0, 0, 0.3647], ["Sr", "2b", 0, 0.5, 0.6766], ["Ga", "2b", 0, 0.5, 0.1123], ["Ga", "2b", 0, 0.5, 0.2381], ["Sn", "2a", 0, 0, 0.8192], ["Si", "2a", 0, 0, 0.5421]], "relaxed_in": "r²SCAN", "starting_structure": "a calculated one from the Open Quantum Materials Database"}, "values": {"mean_charges_e": {"Sr": 1.34, "Ga": -0.61, "Sn": -1.37, "Si": -1.43}, "charges_of_unlike_sites_e": {"Ga1": -0.58, "Ga2": -0.64}, "mean_basin_volumes_Å3": {"Sr": 21.8, "Ga": 26.8, "Sn": 44.2, "Si": 39.3}}, "ground_state": {"method": "r²SCAN", "program": "our DFT code", "energy_above_hull_meV_per_atom": 23, "magnetic_order": "none"}, "run_times": {"this_property": ["Our DFT code, r²SCAN single point with Bader charges (7 atoms, 480 k-points): 30 s on 4 vCPUs (AMD EPYC)."]}}